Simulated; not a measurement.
{"material": "GaN with La on 8.33% of the cation sites, as a (0001) film at +3% biaxial strain", "wanted": "its permittivity, stiffness and piezoelectric constants", "series": ["GaN with 4 X on cation sites, in a cell of 48 formula units, as a film at +3% strain: the element X changes", "Wurtzites with 4 La on cation sites, in a cell of 48 formula units, as a film at +3% strain: the host changes", "GaN with 4 La on cation sites, in a cell of 48 formula units, as a film: the strain changes", "GaN with n La on cation sites, in a cell of 48 formula units, as a film at +3% strain: the number n changes"], "method": "Plane-wave PAW DFT in our DFT code, at 0 K, in a neutral periodic cell of 48 formula units, Ga44La4N48, with a smooth cutoff centred at 570 eV (510 in HSE06). Structures were searched with the learned potential PET-MAD, and relaxed on the forces of r²SCAN+rVV10. The cations are in one fixed quasi-random arrangement. The film is a bulk cell with no surfaces, whose plane is held at this strain from the same composition's stress-free wurtzite phase (positive is tensile). Its height is free. Values in r²SCAN, PBEsol and LDA are each relaxed again in that functional, on its own lattice. Gaps are between the last filled and the first empty level on four k-points that include Γ, after a search for lower electronic states, and HSE06's are on the r²SCAN+rVV10 structures. Optical permittivities and Born charges are by perturbation theory, on k-points that our DFT code refines. The ions' harmonic response, the stiffness and the Berry phases are by finite differences on a shifted 2×2×2 k-mesh.", "definitions": "Permittivities are relative and at fixed strain, stiffnesses are at fixed field, and piezoelectric constants are the proper ones. All are those of one domain, with no part from moving walls, hopping defects or a change of phase. Axis 3 is c, from a cation to the anion that it bonds along c, and the tensors are averaged about it. d33f = e33/C33 and e31f = e31 − e33·C13/C33 are a clamped film's, kt² = e33²/(e33² + ε₀·ε33·C33), and the sound speed is the longitudinal one at open circuit. Stiffnesses are the slopes of the stress in the strained state, and C13 is that of σ3. The effective polar frequency is that at which one vibration with all the Born charges' strength would give the ions' part of the permittivity. The shifts are means along axis 3, for a field or a strain along it, and linearity is tested only there. Coordinations are Hoppe's effective ones.", "known_errors": ["Mean errors of r²SCAN+rVV10 against measurements at room temperature, with marks that were set beforehand: undoped wurtzites' stiffness, 5% on 15 values (mark 10%); undoped wurtzites' piezoelectric constants, 17% on 6 values (mark 20%); undoped wurtzites' static permittivity, 8% on 5 values (mark 15%); d33 in wurtzite alloys other than AlScN, 57% on 4 values (mark 30%), which misses; their gain in d33, 37% on 6 changes with doping (mark 50%); wurtzites' optical permittivity, 12% on 11 values (mark 10%) and 37% on 5 changes with doping (mark 50%), which misses.", "For GaN alone, the sizes were off by these amounts: static permittivity +0 to +1% (2 values); stiffness −2 to +5% (5 values); optical permittivity +1% (1 value).", "Most alloys' measured values are films' or resonators', and laboratories differ by up to about half, so that error may not all be the method's. Strained films, GaN's piezoelectric constants and hosts other than AlN, GaN and ZnO weren't checked against measurements.", "Against denser k-meshes, in three alloys, the semilocal permittivities, stiffnesses and e33 moved by 0.2% at most, and the shears' e by under 2%.", "In 8 polar cells VASP, along our DFT code's patterns of shifts, differed on average by 12.6% in the ions' part of ε33, 1.2% in e33 and 0.3% in C33.", "In 12 nitride alloys, the standard deviation between two or three quasi-random arrangements was 0 to 8% in e33, 1 to 12% in d33f and 0 to 5% in ε33."], "phases": {"wurtzite": {"static_permittivity_33": {"r²SCAN+rVV10": 12.81, "r²SCAN": 12.89, "PBEsol": 13.74, "LDA": 13.19}, "static_permittivity_11": {"r²SCAN+rVV10": 12.29, "r²SCAN": 12.44, "PBEsol": 12.96, "LDA": 12.47}, "optical_permittivity_33": {"r²SCAN+rVV10": 6.0, "r²SCAN": 5.99, "PBEsol": 6.62, "LDA": 6.38}, "optical_permittivity_11": {"r²SCAN+rVV10": 6.09, "r²SCAN": 6.08, "PBEsol": 6.67, "LDA": 6.46}, "e33_C_per_m2": {"r²SCAN+rVV10": 1.29, "r²SCAN": 1.22, "PBEsol": 1.3, "LDA": 1.36}, "e31_C_per_m2": {"r²SCAN+rVV10": -0.2, "r²SCAN": -0.16, "PBEsol": -0.2, "LDA": -0.24}, "e15_C_per_m2": {"r²SCAN+rVV10": -0.19, "r²SCAN": -0.15, "PBEsol": -0.17, "LDA": -0.21}, "d33f_pm_per_V": {"r²SCAN+rVV10": 4.33, "r²SCAN": 4.16, "PBEsol": 4.68, "LDA": 4.54}, "e31f_C_per_m2": {"r²SCAN+rVV10": -0.59, "r²SCAN": -0.52, "PBEsol": -0.6, "LDA": -0.66}, "thickness_coupling_kt2_percent": {"r²SCAN+rVV10": 4.7, "r²SCAN": 4.3, "PBEsol": 4.8, "LDA": 5.0}, "C33_GPa": {"r²SCAN+rVV10": 297, "r²SCAN": 294, "PBEsol": 279, "LDA": 299}, "C11_GPa": {"r²SCAN+rVV10": 261, "r²SCAN": 257, "PBEsol": 247, "LDA": 264}, "C12_GPa": {"r²SCAN+rVV10": 93, "r²SCAN": 88, "PBEsol": 86, "LDA": 94}, "C13_GPa": {"r²SCAN+rVV10": 90, "r²SCAN": 87, "PBEsol": 86, "LDA": 93}, "C44_GPa": {"r²SCAN+rVV10": 86, "r²SCAN": 86, "PBEsol": 81, "LDA": 85}, "sound_speed_along_c_km_per_s": {"r²SCAN+rVV10": 7.24, "r²SCAN": 7.22, "PBEsol": 7.02, "LDA": 7.18}, "gap_eV": {"r²SCAN+rVV10": 1.74, "r²SCAN": 1.74, "PBEsol": 1.31, "LDA": 1.49, "HSE06": 2.63}, "lattice_constants_A": {"r²SCAN+rVV10": [3.346, 5.155], "r²SCAN": [3.354, 5.168], "PBEsol": [3.35, 5.158], "LDA": [3.319, 5.112]}, "what_explains_them_in_r²SCAN+rVV10": {"c_over_a": 1.541, "mean_u": 0.3868, "least_and_most_buckling_of_a_column_A": [0.38, 0.65], "volume_per_cation_site_A3": 24.99, "density_g_per_cm3": 5.947, "by_element": {"Ga": {"coordination": 3.9, "bond_A": 1.983, "bader_charge_e": 1.63, "born_charge_11_33_e": [2.71, 2.8], "shift_against_N_pm_per_MV_per_cm": 0.29, "shift_against_N_pm_per_percent_of_strain": 0.98}, "La": {"coordination": 4.2, "bond_A": 2.367, "bader_charge_e": 1.88, "born_charge_11_33_e": [3.8, 4.04], "shift_against_N_pm_per_MV_per_cm": 0.56, "shift_against_N_pm_per_percent_of_strain": 2.29}, "N": {"coordination": 3.8, "bond_A": 1.989, "bader_charge_e": -1.65, "born_charge_11_33_e": [-2.8, -2.9]}}, "mean_stress_in_the_plane_GPa": 10.0, "effective_polar_frequency_11_33_per_cm": [461, 455], "ions'_part_of_the_permittivity_33": {"linear": 6.81, "between fields of ±1 MV/cm": 6.82}, "with_the_ions_clamped": {"e33_C_per_m2": -0.79, "C33_GPa": 379}, "ions'_part_of_e33_C_per_m2": {"linear": 2.08, "between strains of ±0.5%": 2.08}}}}, "changes": {"from": "GaN with La on 8.33% of the cation sites, as a (0001) film at 0% biaxial strain", "the wurtzite phase's static permittivity along c": {"r²SCAN+rVV10": 0.38, "r²SCAN": 0.35, "PBEsol": 0.51, "LDA": 0.47, "methods_agree_on_the_sign": "yes"}, "the wurtzite phase's e33, in C/m²": {"r²SCAN+rVV10": 0.37, "r²SCAN": 0.36, "PBEsol": 0.37, "LDA": 0.37, "methods_agree_on_the_sign": "yes"}, "the wurtzite phase's d33 with its plane clamped, in pm/V": {"r²SCAN+rVV10": 1.6, "r²SCAN": 1.59, "PBEsol": 1.75, "LDA": 1.62, "methods_agree_on_the_sign": "yes"}, "the wurtzite phase's thickness coupling kt², in %": {"r²SCAN+rVV10": 2.5, "r²SCAN": 2.4, "PBEsol": 2.5, "LDA": 2.5, "methods_agree_on_the_sign": "yes"}, "the wurtzite phase's C33, in GPa": {"r²SCAN+rVV10": -40, "r²SCAN": -39, "PBEsol": -37, "LDA": -40, "methods_agree_on_the_sign": "yes"}}, "r²SCAN+rVV10_structure_of_the_wurtzite_phase": {"cell_A": [[10.037, 0.0, 0.0], [0.0, 11.59, 0.0], [0.0, 0.0, 10.31]], "fractional_positions": {"Ga": "0.9987 0.0032 0.0002; 0.1640 0.2510 0.9981; 0.0016 0.1667 0.2513; 0.1522 0.4134 0.2452; 0.9918 0.9993 0.5015; 0.1578 0.2532 0.5010; 0.9995 0.1673 0.7496; 0.1606 0.4206 0.7558; 0.9975 0.5009 0.0006; 0.1633 0.7499 0.0006; 0.0036 0.6686 0.2515; 0.1548 0.9159 0.2452; 0.9908 0.4972 0.5017; 0.1552 0.7562 0.5018; 0.0005 0.6653 0.7501; 0.1610 0.9160 0.7589; 0.3314 0.0009 0.0040; 0.5007 0.2455 0.0072; 0.3282 0.1760 0.2466; 0.5134 0.4018 0.2504; 0.5096 0.2418 0.4940; 0.3302 0.1572 0.7555; 0.3303 0.5024 0.0132; 0.4921 0.7550 0.9926; 0.3258 0.6880 0.2485; 0.5035 0.9220 0.2434; 0.5087 0.7552 0.5092; 0.3237 0.6718 0.7537; 0.5009 0.9169 0.7570; 0.6698 0.0006 0.9992; 0.8347 0.2481 0.0000; 0.6728 0.1614 0.2498; 0.8375 0.4071 0.2519; 0.6778 0.9953 0.4994; 0.8341 0.2476 0.5005; 0.6689 0.1552 0.7485; 0.8411 0.4158 0.7522; 0.6699 0.4917 0.0028; 0.8430 0.7556 0.9968; 0.8418 0.9218 0.2504; 0.6829 0.4987 0.5058; 0.8357 0.7504 0.5075; 0.6748 0.6703 0.7542; 0.8371 0.9173 0.7512", "La": "0.3341 0.9994 0.4874; 0.4995 0.4084 0.7449; 0.3277 0.5052 0.4700; 0.6651 0.6705 0.2398", "N": "0.0001 0.0070 0.1891; 0.1622 0.2517 0.1868; 0.9982 0.1627 0.4432; 0.1310 0.4051 0.4314; 0.0001 0.0022 0.6934; 0.1675 0.2508 0.6945; 0.9999 0.1673 0.9398; 0.1648 0.4178 0.9483; 0.9940 0.5026 0.1899; 0.1605 0.7519 0.1890; 0.9973 0.6620 0.4439; 0.1336 0.9086 0.4318; 0.9996 0.4995 0.6932; 0.1604 0.7548 0.6937; 0.0011 0.6652 0.9398; 0.1633 0.9168 0.9497; 0.3287 0.0054 0.2019; 0.5031 0.2400 0.1948; 0.3302 0.2007 0.4317; 0.5332 0.4038 0.4461; 0.3280 0.9924 0.7162; 0.4990 0.2110 0.6799; 0.3323 0.1680 0.9467; 0.4955 0.4150 0.9709; 0.3316 0.5038 0.2091; 0.4726 0.7693 0.1763; 0.3328 0.7093 0.4369; 0.5345 0.9055 0.4300; 0.3082 0.5138 0.6992; 0.4995 0.7503 0.7012; 0.3289 0.6676 0.9445; 0.5014 0.9215 0.9455; 0.6723 0.9990 0.1884; 0.8375 0.2444 0.1914; 0.6743 0.1587 0.4396; 0.8353 0.4117 0.4421; 0.6708 0.9923 0.6920; 0.8315 0.2486 0.6920; 0.6673 0.1668 0.9408; 0.8356 0.4131 0.9420; 0.6738 0.4725 0.1882; 0.8622 0.7662 0.1835; 0.6698 0.6641 0.4672; 0.8359 0.9132 0.4419; 0.6941 0.5110 0.6945; 0.8391 0.7538 0.6979; 0.6680 0.6671 0.9523; 0.8352 0.9199 0.9404"}}, "run_times": ["one phase's search with PET-MAD, and its r²SCAN+rVV10 relaxations in our DFT code (96 atoms): 190 s on 4 vCPUs (AMD EPYC).", "one phase's search with PET-MAD, and its r²SCAN+rVV10 relaxations in our DFT code (96 atoms): 157 s on 8 vCPUs (AMD EPYC).", "one phase's r²SCAN+rVV10 relaxations in our DFT code as a clamped film, with starts and steps from PET-MAD (96 atoms): 200 s on 8 vCPUs (AMD EPYC).", "r²SCAN+rVV10 relaxations and responses to fields and strains, for 1 phase, in our DFT code (96 atoms): 121 s on one H200.", "the phases relaxed again in r²SCAN, in our DFT code, with steps from PET-MAD (96 atoms): 103 s on 8 vCPUs (AMD EPYC).", "r²SCAN relaxations and responses to fields and strains, for 1 phase, in our DFT code (96 atoms): 82 s on one H200.", "the phases relaxed again in PBEsol, in our DFT code, with steps from PET-MAD (96 atoms): 112 s on 8 vCPUs (AMD EPYC).", "PBEsol relaxations and responses to fields and strains, for 1 phase, in our DFT code (96 atoms): 72 s on one H200.", "the phases relaxed again in LDA, in our DFT code, with steps from PET-MAD (96 atoms): 85 s on 8 vCPUs (AMD EPYC).", "LDA relaxations and responses to fields and strains, for 1 phase, in our DFT code (96 atoms): 61 s on one H200.", "HSE06 single points in our DFT code, with a search for lower electronic states (96 atoms): 12 s on one H200."]}